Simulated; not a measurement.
{"series": "An insertion into one of a surface atom's bonds (the etchant: CF₂; the surface: Si(100)-(2×1), with one F on each dimer atom; the site: 1; the atom's end groups: F; the atom's bonds to the solid: 3; the kind of bond: one to the solid)", "what_changes": "the bond", "about": "These values are gathered from the members' own records, and the series may have further members that aren't given here. A pair of members is compared in the methods that have both. The methods disagree on it if two put it in opposite orders, each by more than any stated margin, and it's otherwise too close to tell if one is within that margin. Signs are counted likewise. A percentage is null where the mean size is within the margin. Agreement between methods doesn't show that they're right.", "quantities": [{"quantity": "the barrier from the lowest earlier minimum on the surface to the saddle, in eV", "methods_and_checks": ["Plane-wave PAW DFT on slabs in VASP 6.6.1, with no zero-point terms. A learned potential proposed the structures, r²SCAN+rVV10 converged them, and any other method is a single point on those. Where 17 saddles from the same search were set against experiments, mostly for small molecules on silicon and metals, r²SCAN+rVV10's energy from the gas was off by 0.38 eV on average (70% of their mean size), and too low in 16. Against seven measured activation energies of eliminations from silanes, halodisilanes and germanes in the gas, r²SCAN+rVV10 with zero-point terms was off by 0.18 eV on average (8%), and missed our mark on the changes between like reactions (0.28 eV off, or about 100% of their mean size). On those molecules ωB97M-V (7%) and CCSD(T) (5%) met our marks. These checks, and any counts of repeated searches, are from calculations in our DFT code, another code. The quickest 26 of 28 steps that were searched afresh in both codes had the same sort of outcome, though in one a search found only a part of the path. Their r²SCAN+rVV10 barriers and other energies differed by a mean 0.018 eV (under 2%), and by at most 0.05 eV but for two reaction energies (0.13 and 0.28 eV), whose searches probably found different products. The other 2 weren't compared. RPBE has no dispersion term, so can put a state that dispersion binds, as it does a large adsorbed molecule, far too high. The methods' agreement is therefore also counted without it. A value “on a cluster” is a hybrid's on the slab, corrected to the named method on a cluster that is cut from it, and so isn't independent of that hybrid's."], "members": [{"member": "to *Si (a back bond)", "note": "Its own record lists a doubt.", "r²SCAN+rVV10": 0.25, "HSE06-D3(BJ)": 0.44, "rev-vdW-DF2": 0.22, "RPBE": 0.57}, {"member": "to *SiF (a dimer bond)", "note": "Its own record lists a doubt.", "r²SCAN+rVV10": 0.21, "HSE06-D3(BJ)": 0.27, "rev-vdW-DF2": 0.19, "RPBE": 0.3, "ωB97M-V on a cluster": 0.34}], "agreement": {"margin": 0.03, "all methods but RPBE and ωB97M-V on a cluster": {"on_each_member's_sign": {"agree": 2, "disagree": 0}, "on_each_pair's_order": {"agree": 0, "disagree": 0, "too_close_to_tell": 1}}, "all methods": {"on_each_member's_sign": {"agree": 2, "disagree": 0}, "on_each_pair's_order": {"agree": 0, "disagree": 0, "too_close_to_tell": 1}}, "HSE06-D3(BJ) against r²SCAN+rVV10": {"on_each_member's_sign": {"agree": 2, "disagree": 0}, "on_each_pair's_order": {"agree": 1, "disagree": 0}, "mean_difference": 0.125, "mean_absolute_difference_as_percent_of_the_mean_size": 54.3, "mean_absolute_difference_in_changes_between_members_as_percent_of_their_mean_size": 325.0}, "rev-vdW-DF2 against r²SCAN+rVV10": {"on_each_member's_sign": {"agree": 2, "disagree": 0}, "on_each_pair's_order": {"agree": 0, "disagree": 0, "too_close_to_tell": 1}, "mean_difference": -0.025, "mean_absolute_difference_as_percent_of_the_mean_size": 10.9, "mean_absolute_difference_in_changes_between_members_as_percent_of_their_mean_size": 25.0}, "RPBE against r²SCAN+rVV10": {"on_each_member's_sign": {"agree": 2, "disagree": 0}, "on_each_pair's_order": {"agree": 1, "disagree": 0}, "mean_difference": 0.205, "mean_absolute_difference_as_percent_of_the_mean_size": 89.1, "mean_absolute_difference_in_changes_between_members_as_percent_of_their_mean_size": 575.0}}}, {"quantity": "the largest rise on the whole way from the reactants to the products, any desorption included, in eV", "methods_and_checks": ["Plane-wave PAW DFT on slabs in VASP 6.6.1, with no zero-point terms. A learned potential proposed the structures, r²SCAN+rVV10 converged them, and any other method is a single point on those. Where 17 saddles from the same search were set against experiments, mostly for small molecules on silicon and metals, r²SCAN+rVV10's energy from the gas was off by 0.38 eV on average (70% of their mean size), and too low in 16. Against seven measured activation energies of eliminations from silanes, halodisilanes and germanes in the gas, r²SCAN+rVV10 with zero-point terms was off by 0.18 eV on average (8%), and missed our mark on the changes between like reactions (0.28 eV off, or about 100% of their mean size). On those molecules ωB97M-V (7%) and CCSD(T) (5%) met our marks. These checks, and any counts of repeated searches, are from calculations in our DFT code, another code. The quickest 26 of 28 steps that were searched afresh in both codes had the same sort of outcome, though in one a search found only a part of the path. Their r²SCAN+rVV10 barriers and other energies differed by a mean 0.018 eV (under 2%), and by at most 0.05 eV but for two reaction energies (0.13 and 0.28 eV), whose searches probably found different products. The other 2 weren't compared. RPBE has no dispersion term, so can put a state that dispersion binds, as it does a large adsorbed molecule, far too high. The methods' agreement is therefore also counted without it. A value “on a cluster” is a hybrid's on the slab, corrected to the named method on a cluster that is cut from it, and so isn't independent of that hybrid's."], "members": [{"member": "to *Si (a back bond)", "note": "Its own record lists a doubt.", "r²SCAN+rVV10": 0.25, "HSE06-D3(BJ)": 0.44, "rev-vdW-DF2": 0.22, "RPBE": 0.7}, {"member": "to *SiF (a dimer bond)", "note": "Its own record lists a doubt.", "r²SCAN+rVV10": 0.21, "HSE06-D3(BJ)": 0.27, "rev-vdW-DF2": 0.19, "RPBE": 0.44, "ωB97M-V on a cluster": 0.34}], "agreement": {"margin": 0.03, "all methods but RPBE and ωB97M-V on a cluster": {"on_each_member's_sign": {"agree": 2, "disagree": 0}, "on_each_pair's_order": {"agree": 0, "disagree": 0, "too_close_to_tell": 1}}, "all methods": {"on_each_member's_sign": {"agree": 2, "disagree": 0}, "on_each_pair's_order": {"agree": 0, "disagree": 0, "too_close_to_tell": 1}}, "HSE06-D3(BJ) against r²SCAN+rVV10": {"on_each_member's_sign": {"agree": 2, "disagree": 0}, "on_each_pair's_order": {"agree": 1, "disagree": 0}, "mean_difference": 0.125, "mean_absolute_difference_as_percent_of_the_mean_size": 54.3, "mean_absolute_difference_in_changes_between_members_as_percent_of_their_mean_size": 325.0}, "rev-vdW-DF2 against r²SCAN+rVV10": {"on_each_member's_sign": {"agree": 2, "disagree": 0}, "on_each_pair's_order": {"agree": 0, "disagree": 0, "too_close_to_tell": 1}, "mean_difference": -0.025, "mean_absolute_difference_as_percent_of_the_mean_size": 10.9, "mean_absolute_difference_in_changes_between_members_as_percent_of_their_mean_size": 25.0}, "RPBE against r²SCAN+rVV10": {"on_each_member's_sign": {"agree": 2, "disagree": 0}, "on_each_pair's_order": {"agree": 1, "disagree": 0}, "mean_difference": 0.34, "mean_absolute_difference_as_percent_of_the_mean_size": 147.8, "mean_absolute_difference_in_changes_between_members_as_percent_of_their_mean_size": 550.0}}}, {"quantity": "the saddle's energy from the gas, in eV", "methods_and_checks": ["Plane-wave PAW DFT on slabs in VASP 6.6.1, with no zero-point terms. A learned potential proposed the structures, r²SCAN+rVV10 converged them, and any other method is a single point on those. Where 17 saddles from the same search were set against experiments, mostly for small molecules on silicon and metals, r²SCAN+rVV10's energy from the gas was off by 0.38 eV on average (70% of their mean size), and too low in 16. Against seven measured activation energies of eliminations from silanes, halodisilanes and germanes in the gas, r²SCAN+rVV10 with zero-point terms was off by 0.18 eV on average (8%), and missed our mark on the changes between like reactions (0.28 eV off, or about 100% of their mean size). On those molecules ωB97M-V (7%) and CCSD(T) (5%) met our marks. These checks, and any counts of repeated searches, are from calculations in our DFT code, another code. The quickest 26 of 28 steps that were searched afresh in both codes had the same sort of outcome, though in one a search found only a part of the path. Their r²SCAN+rVV10 barriers and other energies differed by a mean 0.018 eV (under 2%), and by at most 0.05 eV but for two reaction energies (0.13 and 0.28 eV), whose searches probably found different products. The other 2 weren't compared. RPBE has no dispersion term, so can put a state that dispersion binds, as it does a large adsorbed molecule, far too high. The methods' agreement is therefore also counted without it. A value “on a cluster” is a hybrid's on the slab, corrected to the named method on a cluster that is cut from it, and so isn't independent of that hybrid's."], "members": [{"member": "to *Si (a back bond)", "note": "Its own record lists a doubt.", "r²SCAN+rVV10": -0.13, "HSE06-D3(BJ)": 0.15, "rev-vdW-DF2": -0.07, "RPBE": 0.7, "ωB97M-V on a cluster": 0.41}, {"member": "to *SiF (a dimer bond)", "note": "Its own record lists a doubt.", "r²SCAN+rVV10": -0.16, "HSE06-D3(BJ)": 0.0, "rev-vdW-DF2": -0.08, "RPBE": 0.44, "ωB97M-V on a cluster": 0.05}], "agreement": {"margin": 0.03, "all methods but RPBE and ωB97M-V on a cluster": {"on_each_member's_sign": {"agree": 0, "disagree": 1, "too_close_to_tell": 1}, "on_each_pair's_order": {"agree": 0, "disagree": 0, "too_close_to_tell": 1}}, "all methods": {"on_each_member's_sign": {"agree": 0, "disagree": 2}, "on_each_pair's_order": {"agree": 0, "disagree": 0, "too_close_to_tell": 1}}, "HSE06-D3(BJ) against r²SCAN+rVV10": {"on_each_member's_sign": {"agree": 0, "disagree": 1, "too_close_to_tell": 1}, "on_each_pair's_order": {"agree": 0, "disagree": 0, "too_close_to_tell": 1}, "mean_difference": 0.22, "mean_absolute_difference_as_percent_of_the_mean_size": 151.7, "mean_absolute_difference_in_changes_between_members_as_percent_of_their_mean_size": null}, "rev-vdW-DF2 against r²SCAN+rVV10": {"on_each_member's_sign": {"agree": 2, "disagree": 0}, "on_each_pair's_order": {"agree": 0, "disagree": 0, "too_close_to_tell": 1}, "mean_difference": 0.07, "mean_absolute_difference_as_percent_of_the_mean_size": 48.3, "mean_absolute_difference_in_changes_between_members_as_percent_of_their_mean_size": null}, "RPBE against r²SCAN+rVV10": {"on_each_member's_sign": {"agree": 0, "disagree": 2}, "on_each_pair's_order": {"agree": 0, "disagree": 0, "too_close_to_tell": 1}, "mean_difference": 0.715, "mean_absolute_difference_as_percent_of_the_mean_size": 493.1, "mean_absolute_difference_in_changes_between_members_as_percent_of_their_mean_size": null}, "ωB97M-V on a cluster against r²SCAN+rVV10": {"on_each_member's_sign": {"agree": 0, "disagree": 2}, "on_each_pair's_order": {"agree": 0, "disagree": 0, "too_close_to_tell": 1}, "mean_difference": 0.375, "mean_absolute_difference_as_percent_of_the_mean_size": 258.6, "mean_absolute_difference_in_changes_between_members_as_percent_of_their_mean_size": null}}}, {"quantity": "the adsorption energy, in eV", "methods_and_checks": ["Plane-wave PAW DFT on slabs in VASP 6.6.1, with no zero-point terms. A learned potential proposed the structures, r²SCAN+rVV10 converged them, and any other method is a single point on those. Where 17 saddles from the same search were set against experiments, mostly for small molecules on silicon and metals, r²SCAN+rVV10's energy from the gas was off by 0.38 eV on average (70% of their mean size), and too low in 16. Against seven measured activation energies of eliminations from silanes, halodisilanes and germanes in the gas, r²SCAN+rVV10 with zero-point terms was off by 0.18 eV on average (8%), and missed our mark on the changes between like reactions (0.28 eV off, or about 100% of their mean size). On those molecules ωB97M-V (7%) and CCSD(T) (5%) met our marks. These checks, and any counts of repeated searches, are from calculations in our DFT code, another code. The quickest 26 of 28 steps that were searched afresh in both codes had the same sort of outcome, though in one a search found only a part of the path. Their r²SCAN+rVV10 barriers and other energies differed by a mean 0.018 eV (under 2%), and by at most 0.05 eV but for two reaction energies (0.13 and 0.28 eV), whose searches probably found different products. The other 2 weren't compared. RPBE has no dispersion term, so can put a state that dispersion binds, as it does a large adsorbed molecule, far too high. The methods' agreement is therefore also counted without it. A value “on a cluster” is a hybrid's on the slab, corrected to the named method on a cluster that is cut from it, and so isn't independent of that hybrid's."], "members": [{"member": "to *Si (a back bond)", "note": "Its own record lists a doubt.", "r²SCAN+rVV10": -0.38, "HSE06-D3(BJ)": -0.28, "rev-vdW-DF2": -0.29, "RPBE": 0.13}, {"member": "to *SiF (a dimer bond)", "note": "Its own record lists a doubt.", "r²SCAN+rVV10": -0.37, "HSE06-D3(BJ)": -0.27, "rev-vdW-DF2": -0.28, "RPBE": 0.13, "ωB97M-V on a cluster": -0.3}], "agreement": {"margin": 0.03, "all methods but RPBE and ωB97M-V on a cluster": {"on_each_member's_sign": {"agree": 2, "disagree": 0}, "on_each_pair's_order": {"agree": 0, "disagree": 0, "too_close_to_tell": 1}}, "all methods": {"on_each_member's_sign": {"agree": 0, "disagree": 2}, "on_each_pair's_order": {"agree": 0, "disagree": 0, "too_close_to_tell": 1}}, "HSE06-D3(BJ) against r²SCAN+rVV10": {"on_each_member's_sign": {"agree": 2, "disagree": 0}, "on_each_pair's_order": {"agree": 0, "disagree": 0, "too_close_to_tell": 1}, "mean_difference": 0.1, "mean_absolute_difference_as_percent_of_the_mean_size": 26.7, "mean_absolute_difference_in_changes_between_members_as_percent_of_their_mean_size": null}, "rev-vdW-DF2 against r²SCAN+rVV10": {"on_each_member's_sign": {"agree": 2, "disagree": 0}, "on_each_pair's_order": {"agree": 0, "disagree": 0, "too_close_to_tell": 1}, "mean_difference": 0.09, "mean_absolute_difference_as_percent_of_the_mean_size": 24.0, "mean_absolute_difference_in_changes_between_members_as_percent_of_their_mean_size": null}, "RPBE against r²SCAN+rVV10": {"on_each_member's_sign": {"agree": 0, "disagree": 2}, "on_each_pair's_order": {"agree": 0, "disagree": 0, "too_close_to_tell": 1}, "mean_difference": 0.505, "mean_absolute_difference_as_percent_of_the_mean_size": 134.7, "mean_absolute_difference_in_changes_between_members_as_percent_of_their_mean_size": null}}}, {"quantity": "the reaction energy, in eV", "methods_and_checks": ["Plane-wave PAW DFT on slabs in VASP 6.6.1, with no zero-point terms. A learned potential proposed the structures, r²SCAN+rVV10 converged them, and any other method is a single point on those. Where 17 saddles from the same search were set against experiments, mostly for small molecules on silicon and metals, r²SCAN+rVV10's energy from the gas was off by 0.38 eV on average (70% of their mean size), and too low in 16. Against seven measured activation energies of eliminations from silanes, halodisilanes and germanes in the gas, r²SCAN+rVV10 with zero-point terms was off by 0.18 eV on average (8%), and missed our mark on the changes between like reactions (0.28 eV off, or about 100% of their mean size). On those molecules ωB97M-V (7%) and CCSD(T) (5%) met our marks. These checks, and any counts of repeated searches, are from calculations in our DFT code, another code. The quickest 26 of 28 steps that were searched afresh in both codes had the same sort of outcome, though in one a search found only a part of the path. Their r²SCAN+rVV10 barriers and other energies differed by a mean 0.018 eV (under 2%), and by at most 0.05 eV but for two reaction energies (0.13 and 0.28 eV), whose searches probably found different products. The other 2 weren't compared. RPBE has no dispersion term, so can put a state that dispersion binds, as it does a large adsorbed molecule, far too high. The methods' agreement is therefore also counted without it. A value “on a cluster” is a hybrid's on the slab, corrected to the named method on a cluster that is cut from it, and so isn't independent of that hybrid's."], "members": [{"member": "to *Si (a back bond)", "note": "Its own record lists a doubt.", "r²SCAN+rVV10": -1.83, "HSE06-D3(BJ)": -1.63, "rev-vdW-DF2": -1.65, "RPBE": -0.83, "ωB97M-V on a cluster": -1.6}, {"member": "to *SiF (a dimer bond)", "note": "Its own record lists a doubt.", "r²SCAN+rVV10": -2.69, "HSE06-D3(BJ)": -2.51, "rev-vdW-DF2": -2.5, "RPBE": -1.79, "ωB97M-V on a cluster": -2.46}], "agreement": {"margin": 0.03, "all methods but RPBE and ωB97M-V on a cluster": {"on_each_member's_sign": {"agree": 2, "disagree": 0}, "on_each_pair's_order": {"agree": 1, "disagree": 0}}, "all methods": {"on_each_member's_sign": {"agree": 2, "disagree": 0}, "on_each_pair's_order": {"agree": 1, "disagree": 0}}, "HSE06-D3(BJ) against r²SCAN+rVV10": {"on_each_member's_sign": {"agree": 2, "disagree": 0}, "on_each_pair's_order": {"agree": 1, "disagree": 0}, "mean_difference": 0.19, "mean_absolute_difference_as_percent_of_the_mean_size": 8.4, "mean_absolute_difference_in_changes_between_members_as_percent_of_their_mean_size": 2.3}, "rev-vdW-DF2 against r²SCAN+rVV10": {"on_each_member's_sign": {"agree": 2, "disagree": 0}, "on_each_pair's_order": {"agree": 1, "disagree": 0}, "mean_difference": 0.185, "mean_absolute_difference_as_percent_of_the_mean_size": 8.2, "mean_absolute_difference_in_changes_between_members_as_percent_of_their_mean_size": 1.2}, "RPBE against r²SCAN+rVV10": {"on_each_member's_sign": {"agree": 2, "disagree": 0}, "on_each_pair's_order": {"agree": 1, "disagree": 0}, "mean_difference": 0.95, "mean_absolute_difference_as_percent_of_the_mean_size": 42.0, "mean_absolute_difference_in_changes_between_members_as_percent_of_their_mean_size": 11.6}, "ωB97M-V on a cluster against r²SCAN+rVV10": {"on_each_member's_sign": {"agree": 2, "disagree": 0}, "on_each_pair's_order": {"agree": 1, "disagree": 0}, "mean_difference": 0.23, "mean_absolute_difference_as_percent_of_the_mean_size": 10.2, "mean_absolute_difference_in_changes_between_members_as_percent_of_their_mean_size": 0.0}}}]}